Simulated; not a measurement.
{"formula": "Na4P2Se6", "space_group": "Cmce", "property": "infrared spectrum", "method": {"name": "r²SCAN+rVV10, from the harmonic vibrations at Γ and the Born charges, with the response to a field in r²SCAN", "program": "dft", "known_error": "In our tests of r²SCAN on 200 measured infrared and Raman lines of 41 crystals, half of the frequencies were within 1.6% and nine in ten within 7%, soft ones worst, but no intensity was compared with a measurement."}, "notes": ["By symmetry, the optical modes are 10Ag + 8B1g + 7B2g + 11B3g, seen in Raman spectra alone; 10B1u + 9B2u + 7B3u, seen in infrared spectra alone; and 7Au, seen in neither.", "Only a few kinds of bond are examined in naming a mode's motion, so it may also stretch others.", "The lines are at their harmonic, transverse frequencies, and a negative one is imaginary. Stability away from Γ wasn't calculated. Intensities are areas, averaged over directions and for a mole of the formula as it's written. A relative one has the largest as 100, and is null where symmetry forbids the line. Brackets give the direction of the field that is absorbed. Only the main shares of the kinetic energy are given.", "The remaining notes are on the crystal's structure and ground state.", "The gap in r²SCAN+rVV10 is typically 20 to 30% too narrow, by our tests."], "caution": "Some of these results are doubtful; see the notes after them.", "structure": {"cell": {"a": 11.705, "b": 13.168, "c": 7.952}, "sites": [["Na", "8e", 0.25, 0.0277, 0.25], ["Na", "8f", 0, 0.1849, 0.6541], ["P", "8f", 0, 0.0792, 0.0528], ["Se", "8f", 0, 0.0548, 0.3255], ["Se", "16g", 0.1549, 0.1551, 0.964]], "relaxed_in": "r²SCAN+rVV10", "starting_structure": "a calculated one from the Materials Project"}, "values": {"infrared_active_lines": 26, "strongest_line_cm-1": 456, "its_intensity_km_per_mol": 390, "total_intensity_km_per_mol": 1854, "highest_polar_longitudinal_frequency_cm-1": 475, "lines": [{"frequency_cm-1": -5, "symmetry": "B1g", "relative_intensity": null, "raman_active": true, "kinetic_energy": "Se 73%, Na 27%", "motion": "turns P₂Se₆ groups"}, {"frequency_cm-1": 29, "symmetry": "B2g", "relative_intensity": null, "raman_active": true, "kinetic_energy": "Se 64%, Na 34%", "motion": "turns P₂Se₆ groups"}, {"frequency_cm-1": 46, "symmetry": "B2u (∥ b)", "relative_intensity": 0, "raman_active": false, "kinetic_energy": "Se 78%", "motion": "shifts P₂Se₆ groups"}, {"frequency_cm-1": 54, "symmetry": "Au", "relative_intensity": null, "raman_active": false, "kinetic_energy": "Se 75%, Na 18%"}, {"frequency_cm-1": 55, "symmetry": "B1g", "relative_intensity": null, "raman_active": true, "kinetic_energy": "Se 91%", "motion": "turns P₂Se₆ groups"}, {"frequency_cm-1": 57, "symmetry": "Ag", "relative_intensity": null, "raman_active": true, "kinetic_energy": "Se 78%, Na 19%", "motion": "turns P₂Se₆ groups"}, {"frequency_cm-1": 57, "symmetry": "B1u (∥ c)", "relative_intensity": 0, "raman_active": false, "kinetic_energy": "Se 85%", "motion": "shifts P₂Se₆ groups"}, {"frequency_cm-1": 59, "symmetry": "B2g", "relative_intensity": null, "raman_active": true, "kinetic_energy": "Se 96%", "motion": "turns P₂Se₆ groups"}, {"frequency_cm-1": 62, "symmetry": "B3u (∥ a)", "relative_intensity": 1, "raman_active": false, "kinetic_energy": "Se 80%, Na 20%", "motion": "bends P₂Se₆ groups"}, {"frequency_cm-1": 64, "symmetry": "B3g", "relative_intensity": null, "raman_active": true, "kinetic_energy": "Se 89%", "motion": "turns P₂Se₆ groups"}, {"frequency_cm-1": 69, "symmetry": "B1u (∥ c)", "relative_intensity": 4, "raman_active": false, "kinetic_energy": "Se 64%, Na 32%", "motion": "bends P₂Se₆ groups"}, {"frequency_cm-1": 72, "symmetry": "Au", "relative_intensity": null, "raman_active": false, "kinetic_energy": "Se 88%"}, {"frequency_cm-1": 83, "symmetry": "B3u (∥ a)", "relative_intensity": 0, "raman_active": false, "kinetic_energy": "Se 88%", "motion": "bends P₂Se₆ groups"}, {"frequency_cm-1": 83, "symmetry": "Au", "relative_intensity": null, "raman_active": false, "kinetic_energy": "Se 80%, Na 20%", "motion": "bends P₂Se₆ groups"}, {"frequency_cm-1": 85, "symmetry": "B2u (∥ b)", "relative_intensity": 0, "raman_active": false, "kinetic_energy": "Se 80%, Na 20%", "motion": "bends P₂Se₆ groups"}, {"frequency_cm-1": 86, "symmetry": "B1g", "relative_intensity": null, "raman_active": true, "kinetic_energy": "Na 73%, Se 27%"}, {"frequency_cm-1": 88, "symmetry": "Au", "relative_intensity": null, "raman_active": false, "kinetic_energy": "Na 77%, Se 23%"}, {"frequency_cm-1": 91, "symmetry": "Ag", "relative_intensity": null, "raman_active": true, "kinetic_energy": "Na 61%, Se 39%"}, {"frequency_cm-1": 96, "symmetry": "B3u (∥ a)", "relative_intensity": 13, "raman_active": false, "kinetic_energy": "Na 70%, Se 27%"}, {"frequency_cm-1": 99, "symmetry": "B3g", "relative_intensity": null, "raman_active": true, "kinetic_energy": "Se 59%, Na 41%"}, {"frequency_cm-1": 100, "symmetry": "B2g", "relative_intensity": null, "raman_active": true, "kinetic_energy": "Na 65%, Se 34%"}, {"frequency_cm-1": 108, "symmetry": "Ag", "relative_intensity": null, "raman_active": true, "kinetic_energy": "Na 87%"}, {"frequency_cm-1": 108, "symmetry": "B1u (∥ c)", "relative_intensity": 3, "raman_active": false, "kinetic_energy": "Na 84%"}, {"frequency_cm-1": 109, "symmetry": "B1g", "relative_intensity": null, "raman_active": true, "kinetic_energy": "Se 71%, Na 29%", "motion": "bends P₂Se₆ groups"}, {"frequency_cm-1": 109, "symmetry": "B2u (∥ b)", "relative_intensity": 22, "raman_active": false, "kinetic_energy": "Na 77%, Se 16%"}, {"frequency_cm-1": 110, "symmetry": "B3g", "relative_intensity": null, "raman_active": true, "kinetic_energy": "Se 59%, Na 40%", "motion": "bends P₂Se₆ groups"}, {"frequency_cm-1": 113, "symmetry": "Au", "relative_intensity": null, "raman_active": false, "kinetic_energy": "Na 72%, Se 26%"}, {"frequency_cm-1": 115, "symmetry": "B1u (∥ c)", "relative_intensity": 16, "raman_active": false, "kinetic_energy": "Na 50%, Se 43%"}, {"frequency_cm-1": 116, "symmetry": "B2g", "relative_intensity": null, "raman_active": true, "kinetic_energy": "Se 87%", "motion": "bends P₂Se₆ groups"}, {"frequency_cm-1": 118, "symmetry": "Ag", "relative_intensity": null, "raman_active": true, "kinetic_energy": "Se 82%, Na 17%", "motion": "bends P₂Se₆ groups"}, {"frequency_cm-1": 123, "symmetry": "B1g", "relative_intensity": null, "raman_active": true, "kinetic_energy": "Na 77%, Se 22%"}, {"frequency_cm-1": 124, "symmetry": "B2u (∥ b)", "relative_intensity": 10, "raman_active": false, "kinetic_energy": "Na 70%, Se 28%"}, {"frequency_cm-1": 125, "symmetry": "B2g", "relative_intensity": null, "raman_active": true, "kinetic_energy": "Na 84%, Se 15%"}, {"frequency_cm-1": 125, "symmetry": "Ag", "relative_intensity": null, "raman_active": true, "kinetic_energy": "Se 62%, Na 38%", "motion": "bends P₂Se₆ groups"}, {"frequency_cm-1": 128, "symmetry": "B3g", "relative_intensity": null, "raman_active": true, "kinetic_energy": "Se 65%, Na 35%", "motion": "bends P₂Se₆ groups"}, {"frequency_cm-1": 131, "symmetry": "B3u (∥ a)", "relative_intensity": 0, "raman_active": false, "kinetic_energy": "Se 61%, Na 35%", "motion": "bends P₂Se₆ groups"}, {"frequency_cm-1": 141, "symmetry": "B2u (∥ b)", "relative_intensity": 1, "raman_active": false, "kinetic_energy": "Se 68%, Na 26%", "motion": "bends P₂Se₆ groups"}, {"frequency_cm-1": 142, "symmetry": "B1u (∥ c)", "relative_intensity": 31, "raman_active": false, "kinetic_energy": "Na 50%, Se 48%"}, {"frequency_cm-1": 142, "symmetry": "B3g", "relative_intensity": null, "raman_active": true, "kinetic_energy": "Na 88%"}, {"frequency_cm-1": 143, "symmetry": "B1u (∥ c)", "relative_intensity": 7, "raman_active": false, "kinetic_energy": "Na 58%, Se 40%"}, {"frequency_cm-1": 144, "symmetry": "Au", "relative_intensity": null, "raman_active": false, "kinetic_energy": "Se 90%", "motion": "bends P₂Se₆ groups"}, {"frequency_cm-1": 149, "symmetry": "B3u (∥ a)", "relative_intensity": 1, "raman_active": false, "kinetic_energy": "Na 64%, Se 36%"}, {"frequency_cm-1": 149, "symmetry": "Ag", "relative_intensity": null, "raman_active": true, "kinetic_energy": "Na 76%, Se 23%"}, {"frequency_cm-1": 149, "symmetry": "B2u (∥ b)", "relative_intensity": 42, "raman_active": false, "kinetic_energy": "Na 73%, Se 26%"}, {"frequency_cm-1": 152, "symmetry": "B1g", "relative_intensity": null, "raman_active": true, "kinetic_energy": "Se 86%", "motion": "bends P₂Se₆ groups"}, {"frequency_cm-1": 155, "symmetry": "B2g", "relative_intensity": null, "raman_active": true, "kinetic_energy": "Se 90%", "motion": "bends P₂Se₆ groups"}, {"frequency_cm-1": 158, "symmetry": "B3g", "relative_intensity": null, "raman_active": true, "kinetic_energy": "Na 75%, Se 24%"}, {"frequency_cm-1": 167, "symmetry": "B3g", "relative_intensity": null, "raman_active": true, "kinetic_energy": "Se 81%", "motion": "bends P₂Se₆ groups"}, {"frequency_cm-1": 167, "symmetry": "Ag", "relative_intensity": null, "raman_active": true, "kinetic_energy": "Se 89%", "motion": "bends P₂Se₆ groups"}, {"frequency_cm-1": 173, "symmetry": "B1u (∥ c)", "relative_intensity": 25, "raman_active": false, "kinetic_energy": "Na 95%"}, {"frequency_cm-1": 179, "symmetry": "B1g", "relative_intensity": null, "raman_active": true, "kinetic_energy": "Na 83%, Se 16%"}, {"frequency_cm-1": 181, "symmetry": "B3u (∥ a)", "relative_intensity": 60, "raman_active": false, "kinetic_energy": "Na 86%"}, {"frequency_cm-1": 185, "symmetry": "B2u (∥ b)", "relative_intensity": 0, "raman_active": false, "kinetic_energy": "Se 75%, P 18%", "motion": "bends P₂Se₆ groups"}, {"frequency_cm-1": 186, "symmetry": "B1u (∥ c)", "relative_intensity": 0, "raman_active": false, "kinetic_energy": "Se 73%, P 17%", "motion": "bends P₂Se₆ groups"}, {"frequency_cm-1": 195, "symmetry": "B3g", "relative_intensity": null, "raman_active": true, "kinetic_energy": "Na 98%"}, {"frequency_cm-1": 224, "symmetry": "Ag", "relative_intensity": null, "raman_active": true, "kinetic_energy": "Se 97%"}, {"frequency_cm-1": 225, "symmetry": "B3g", "relative_intensity": null, "raman_active": true, "kinetic_energy": "Se 97%"}, {"frequency_cm-1": 307, "symmetry": "B1u (∥ c)", "relative_intensity": 8, "raman_active": false, "kinetic_energy": "P 62%, Se 36%", "motion": "stretches P–Se symmetrically"}, {"frequency_cm-1": 310, "symmetry": "B2u (∥ b)", "relative_intensity": 18, "raman_active": false, "kinetic_energy": "P 64%, Se 35%", "motion": "stretches P–Se symmetrically"}, {"frequency_cm-1": 454, "symmetry": "Ag", "relative_intensity": null, "raman_active": true, "kinetic_energy": "P 87%", "motion": "stretches P–Se antisymmetrically"}, {"frequency_cm-1": 456, "symmetry": "B1u (∥ c)", "relative_intensity": 100, "raman_active": false, "kinetic_energy": "P 81%, Se 18%", "motion": "stretches P–Se antisymmetrically"}, {"frequency_cm-1": 457, "symmetry": "B2u (∥ b)", "relative_intensity": 17, "raman_active": false, "kinetic_energy": "P 81%, Se 18%", "motion": "stretches P–Se antisymmetrically"}, {"frequency_cm-1": 460, "symmetry": "Au", "relative_intensity": null, "raman_active": false, "kinetic_energy": "P 81%, Se 19%", "motion": "stretches P–Se antisymmetrically"}, {"frequency_cm-1": 460, "symmetry": "B1g", "relative_intensity": null, "raman_active": true, "kinetic_energy": "P 86%", "motion": "stretches P–Se antisymmetrically"}, {"frequency_cm-1": 461, "symmetry": "B3u (∥ a)", "relative_intensity": 94, "raman_active": false, "kinetic_energy": "P 80%, Se 19%", "motion": "stretches P–Se antisymmetrically"}, {"frequency_cm-1": 471, "symmetry": "B3g", "relative_intensity": null, "raman_active": true, "kinetic_energy": "P 91%", "motion": "stretches P–Se antisymmetrically"}, {"frequency_cm-1": 479, "symmetry": "B2g", "relative_intensity": null, "raman_active": true, "kinetic_energy": "P 85%", "motion": "stretches P–Se antisymmetrically"}, {"frequency_cm-1": 480, "symmetry": "Ag", "relative_intensity": null, "raman_active": true, "kinetic_energy": "P 96%", "motion": "stretches P–Se"}, {"frequency_cm-1": 484, "symmetry": "B3g", "relative_intensity": null, "raman_active": true, "kinetic_energy": "P 91%", "motion": "stretches P–Se antisymmetrically"}]}, "ground_state": {"method": "r²SCAN+rVV10", "program": "dft", "energy_above_hull_meV_per_atom": 0, "magnetic_order": "none"}, "notes_on_the_results": {"notes": ["The second strongest line, at 461 cm⁻¹, is 94% as strong as the strongest, so a small error could make them change places.", "The Born charges, as means over directions and each element's atoms, are 1.13 for Na, 1.80 for P and −1.35 for Se. A line's dipole needn't follow from the mean Born charges, since their principal values run from 0.73 to 1.61 for Na, from 1.01 to 2.30 for P and from −2.22 to −0.94 for Se.", "The lowest vibration at Γ, at 5i cm⁻¹, is too near zero to tell whether the crystal would distort."]}, "run_times": {"this_property": ["r²SCAN+rVV10 finite-difference Γ-point phonons with their ground state (24 atoms, 24 k-points): 4.1 min on 16 vCPUs (AMD EPYC).", "r²SCAN DFPT permittivity and Born charges with their ground state (24 atoms, 24 k-points, further k-points of its own for the field's response): 11 min on 4 vCPUs (AMD EPYC 7R43).", "Together these used 1.9 vCPU-hours."]}}